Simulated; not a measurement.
{"formula": "Mn2Ge", "space_group": "P-62m", "property": "magnetocrystalline anisotropy and orbital moments", "method": {"name": "r²SCAN with spin–orbit coupling, in the projected form, by second variation, summed by tetrahedra, without the spins' canting", "program": "dft", "known_error": "On 20 ferromagnetic metals in our tests, given their measured structures and orders, it had the measured easy direction for 16 and the anisotropy constant within a factor of two for 10, but another order can reverse its sign. r²SCAN has no unique form for spins that can tilt. On 60 random magnets with small cells, in the DFT code but with smearing, older PAW data and coarser k-meshes, the spin–orbit part in its multicollinear form, which we trust less, differed from the projected form's by a median of 21%, and had the other sign for 6."}, "notes": ["These values belong to the calculated collinear order, which may well not be the real one, and another order would have others.", "The anisotropy field is 2K/M, the magnetic hardness is √(K/μ₀M²), and the bound on the energy product is for a coercivity as large as that field.", "The anisotropy is for 0 K, and includes the dipolar energy. We haven't tested the orbital moments against measurements.", "An element's sites are numbered as they come in the structure.", "The remaining notes are on the crystal's structure and ground state.", "r²SCAN can give a metal moments that are too large, or that the real one lacks, and can choose the wrong order.", "r²SCAN's large moments on Mn made several metals' volumes over 5% too large in our tests."], "structure": {"cell": {"a": 6.586, "c": 3.379}, "sites": [["Mn", "3f", 0.3984, 0, 0], ["Mn", "3g", 0.7377, 0, 0.5], ["Ge", "1a", 0, 0, 0], ["Ge", "2d", "1/3", "2/3", 0.5]], "relaxed_in": "r²SCAN", "starting_structure": "a calculated one from the Open Quantum Materials Database"}, "values": {"anisotropy_constant_MJ_per_m3": 0.11, "anisotropy_energy_meV_per_magnetic_atom": 0.015, "easy_axis": "c", "direction_is_clear_of_the_k_point_error": true, "anisotropy_field_T": 0.16, "magnetic_hardness_parameter": 0.22, "bound_on_the_energy_product_kJ_per_m3": 204, "spin_magnetisation_T": 1.72, "orbital_moments_μB": {"spins along c": {"Mn1": 0.014, "Mn2": 0.014}, "spins along a": {"Mn1": 0.013, "Mn2": 0.014}}}, "ground_state": {"method": "r²SCAN", "program": "dft", "energy_above_hull_meV_per_atom": 4, "magnetic_order": "ferromagnetic"}, "notes_on_the_results": {"notes": ["Spin–orbit coupling is added to the collinear state by second variation. In r²SCAN the spin moments within atomic spheres are Mn1 3.41, Mn2 3.05, Ge1 −0.17, Ge2 −0.18 μB.", "The easy axis is c. Spins at right angles to it, along a, cost 0.0149 meV per magnetic atom more, so K = 0.113 MJ/m³, to within about 0.021 from the k-points and how they are summed.", "In meV per magnetic atom, the energy along a less that along c is made of +0.0086 from spin–orbit coupling in second variation with smearing, −0.0009 from removing the smearing and +0.0072 from the dipolar fields between the atoms (without a sample's shape). Half the change in each element's spin–orbit energy is Mn +0.0049, Ge +0.0031. That splits what two elements cause together equally between them, and would add up to the first part if second order were exact.", "Orbital moments are means over a site's atoms, projected on orthogonalised (Löwdin) atomic orbitals, in second variation, and positive where parallel to the atom's spin.", "The dipolar part is summed over the spin density of the run without spin–orbit coupling. It leaves out each atom's field on itself, taking an atom to be all the points that lie nearest to it. With touching spheres as the atoms, it would be +0.0071 meV per magnetic atom, in place of +0.0072.", "In its projected form, r²SCAN sees the spin density only along the direction that is being tested, so a tilt of the spins away from that direction has no exchange field. Symmetry lets the spins cant when they lie along some of these directions. The projected form leaves out the energy of that canting, which can exceed the whole anisotropy, and reverse its sign.", "The finest k-mesh has 3,168 points. The directions' energies are summed on it by tetrahedra, which have no smearing but converge more slowly with the k-mesh. The density, the spin and orbital moments and the elements' shares have a Gaussian smearing of 0.1 eV. The PAW data and the cutoff, of 528 eV, are the defaults of the DFT code."]}, "run_times": {"this_property": ["r²SCAN single point (9 atoms, 396 k-points, spin-polarised): 70 s on 4 vCPUs (Intel Xeon).", "NumPy and SciPy, dipolar sum over the spin density: 14 s on 4 vCPUs (Intel Xeon).", "r²SCAN single point with force-theorem magnetic anisotropy, continued from the converged state (9 atoms, 396 k-points, 3,168-point k-mesh for the non-self-consistent bands, spin-polarised): 9.5 min on 4 vCPUs (Intel Xeon).", "Together these used 44 vCPU-minutes."]}}